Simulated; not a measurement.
{"formula": "C3H5ClN2O", "space_group": "P2_1/c", "property": "band gap under pressure", "method": {"name": "r²SCAN+rVV10, from cells of slightly less and more volume with the shape and atoms relaxed, at 0 K", "program": "dft", "known_error": "In our tests of r²SCAN on nine mostly stiff crystals without moments, the gap's dE/d ln V was on average 1.0 eV from the measured one and its dE/dP 7 meV per GPa, though a soft crystal's error per GPa can be many times that."}, "notes": ["Its molecules, chains or layers are only weakly bound to one another, so the modulus, and any slope per GPa, is rough.", "The remaining notes are on the crystal's structure and ground state.", "In a crystal of molecules, the gap in r²SCAN+rVV10 was typically 35 to 45% narrower than by G₀W₀ in our tests."], "caution": "Some of these results are doubtful; see the notes after them.", "values": {"gap_slope_with_pressure_meV_per_GPa": -16.6, "gap_slope_with_log_volume_eV": 0.28, "least_direct_gap_slope_with_log_volume_eV": 0.26, "hydrostatic_bulk_modulus_GPa": 17.0}, "structure": {"cell": {"a": 4.178, "b": 10.614, "c": 11.509, "beta": 108.26}, "sites": [["C", "4e", 0.1194, 0.0765, 0.2067], ["C", "4e", 0.2203, 0.5523, 0.8673], ["C", "4e", 0.3637, 0.6022, 0.7863], ["H", "4e", 0.0515, 0.2054, 0.4055], ["H", "4e", 0.0174, 0.1523, 0.1438], ["H", "4e", 0.2112, 0.5838, 0.9551], ["H", "4e", 0.3713, 0.5374, 0.6133], ["H", "4e", 0.5001, 0.6885, 0.7893], ["O", "4e", 0.1119, 0.6354, 0.1366], ["N", "4e", 0.0719, 0.0581, 0.3147], ["N", "4e", 0.2998, 0.5208, 0.6895], ["Cl", "4e", 0.3987, 0.1788, 0.9805]], "relaxed_in": "r²SCAN+rVV10", "starting_structure": "a measured one from the Crystallography Open Database"}, "ground_state": {"method": "r²SCAN+rVV10", "program": "dft", "energy_above_hull_meV_per_atom": 346, "band_gap_eV": 4.71, "magnetic_order": "none"}, "notes_on_the_results": {"notes": ["With 2% less and more volume (steps of 0.02 in ln V), and the shape and atoms relaxed, the pressure changes by +0.37 and −0.31 GPa, which is a bulk modulus of 17.0 GPa. Each 1% of volume changes a by 0.56%, b by 0.38% and c by 0.08%, and the angles too.", "The r²SCAN+rVV10 gap changes by −6 meV when squeezed and by +5 meV when stretched, so dE/d ln V is 0.28 eV and dE/dP is −16.6 meV per GPa.", "The least direct gap changes by −6 meV when squeezed and by +4 meV when stretched, so its dE/d ln V is 0.26 eV and its dE/dP is −15.5 meV per GPa.", "A slope of under 1 eV in the volume is within the method's error, so even its sign is unsure."]}, "run_times": {"this_property": ["r²SCAN+rVV10 relaxation in a fixed cell, 9 runs (48 atoms, 90 k-points): from 21 s (1 step) to 73 s (7 steps) on 16 vCPUs (Intel Xeon), summing to 6.6 min.", "r²SCAN+rVV10 single point with band energies, 3 runs (48 atoms, 24 k-points, bands at 28 k-points): 7 to 16 s each on 16 vCPUs, summing to 32 s.", "Together these used 1.9 vCPU-hours."]}}